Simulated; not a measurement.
{"formula": "Pt9AgGa2", "space_group": "P4/mmm", "property": "relaxed structure and formation energy", "method": {"name": "r²SCAN", "program": "our DFT code", "known_error": "On alloys and other crystals with few anions or none in our tests, it missed measured formation enthalpies by 0.05 eV per atom and volumes by 1.5% on average. Its competing phases and elements may have used any of our builds. Put on one zero, their energies agreed within 0.13 meV per atom in nine of ten, but about one magnetic run in fifty ended in another state."}, "notes": ["A learned potential took the relaxation's first steps, and DFT finished it. No distortion of lower symmetry was looked for, except any that an order of spins or orbitals brings, so the crystal may be unstable against one.", "The values with spin–orbit coupling rest on a further run, with no atom moved. All the others leave it out. In our tests on six compounds, our DFT code and VASP differed by 0.01 eV per atom on average in the coupling's effect on the formation energy.", "The hull is built from a list of measured and predicted phases of these elements, in the same method. Most of those were relaxed by a learned potential and then loosely by DFT, which in a few left the potential's cell as it was.", "In our tests the cohesive energies of 22 transition metals missed by 0.4 eV per atom on average, and a compound carries its elements' errors in proportion.", "The states at the Fermi level are averaged over about 0.1 eV.", "A label such as Pt1 counts that element's sites, in the structure's order.", "The formation energy is relative to fcc Pt, fcc Ag and α-Ga.", "Our list of phases has no other structure of this formula, so none was compared."], "values": {"formation_energy_eV_per_atom": -0.283, "energy_above_hull_meV_per_atom": 51, "cohesive_energy_eV_per_atom": 5.26, "band_gap_eV": 0.0, "states_at_fermi_level_per_eV_per_atom": 0.94, "unenhanced_sommerfeld_coefficient_mJ_per_K2_per_mol_of_atoms": 2.21, "density_g_per_cm3": 18.26, "volume_Å3_per_atom": 15.18, "magnetic_order": "none", "formation_energy_with_spin_orbit_eV_per_atom": -0.256, "band_gap_with_spin_orbit_eV": 0.0, "states_at_fermi_level_with_spin_orbit_per_eV_per_atom": 0.9, "dimensions_of_bonding": 3, "is_polar": false, "nearest_neighbours_Å": {"Pt–Ga": 2.71, "Pt–Pt": 2.75, "Pt–Ag": 2.78}, "neighbours": {"Pt1": "4 Ag at 2.78 Å and 8 Pt at 2.84 Å [cuboctahedron]", "Pt2": "8 Pt (4 at 2.75 and 4 at 2.78 Å) and 4 Ga at 2.79 Å [cuboctahedron]", "Pt3": "8 Pt at 2.75 Å and 4 Ga at 2.78 Å [cuboctahedron]", "Pt4": "2 Ga at 2.71 Å, 8 Pt (2 at 2.75, 4 at 2.78 and 2 at 2.84 Å) and 2 Ag at 2.84 Å [cuboctahedron]", "Ag": "12 Pt (4 at 2.78 and 8 at 2.84 Å) [cuboctahedron]", "Ga": "12 Pt (4 at 2.71, 4 at 2.78 and 4 at 2.79 Å) [cuboctahedron]"}, "shortest_distances_of_other_pairs_Å": {"Ag–Ga": 3.91, "Ag–Ag": 3.93, "Ga–Ga": 3.93}, "lowest_mixture_of_other_formulas": [{"formula": "Pt3Ga", "space_group": "P4/mbm", "share_of_atoms": 0.667, "formation_energy_eV_per_atom": -0.48, "structure_is_from": "the Materials Project"}, {"formula": "PtAg", "space_group": "R-3m", "share_of_atoms": 0.167, "formation_energy_eV_per_atom": -0.082, "structure_is_from": "the Materials Project"}, {"formula": "Pt", "share_of_atoms": 0.167}], "energy_above_that_mixture_meV_per_atom": 51}, "structure": {"cell": {"a": 3.933, "c": 11.777}, "sites": [["Pt", "1a", 0, 0, 0], ["Pt", "2e", 0, 0.5, 0.5], ["Pt", "2g", 0, 0, 0.3372], ["Pt", "4i", 0, 0.5, 0.1736], ["Ag", "1c", 0.5, 0.5, 0], ["Ga", "2h", 0.5, 0.5, 0.3322]], "relaxed_in": "r²SCAN", "before_relaxation": {"source": "a calculated one from the Alexandria database", "space_group": "P4/mmm", "cell": {"a": 3.971, "c": 11.861}, "sites": [["Pt", "1a", 0, 0, 0], ["Pt", "2e", 0, 0.5, 0.5], ["Pt", "2g", 0, 0, 0.3371], ["Pt", "4i", 0, 0.5, 0.1734], ["Ag", "1c", 0.5, 0.5, 0], ["Ga", "2h", 0.5, 0.5, 0.3323]]}}, "notes_on_the_results": {"notes": ["No lower state came from starting with parallel or opposed spins."]}, "run_times": {"relaxation_and_ground_state": ["The learned potential PET-MAD, first guess at the structure, which DFT may not use (12 atoms): 13 s on 4 vCPUs (Intel Xeon).", "Our DFT code, r²SCAN single point, 12 runs (12 atoms): from 16 s (50 k-points, spin-polarised) to 46 s (486 k-points) on 4 vCPUs (Intel Xeon), summing to 5.5 min.", "Our DFT code, r²SCAN single point, 2 runs (12 atoms, 243 k-points, spin-polarised, light settings): 11 to 24 s each on 16 vCPUs (Intel Xeon).", "Our DFT code, r²SCAN relaxation (12 atoms, 196 k-points, 5 steps): 11 s on 16 vCPUs (Intel Xeon).", "Our DFT code, r²SCAN single point with band energies (12 atoms, 256 k-points, bands at 126 k-points): 17 s on 16 vCPUs (Intel Xeon).", "Our DFT code, r²SCAN single point with density of states (12 atoms, 128 k-points, 1,024-point k-mesh for the density of states): 15 s on 16 vCPUs (Intel Xeon).", "Our DFT code, r²SCAN+SOC single point with density of states (12 atoms, 128 k-points, 1,024-point k-mesh for the density of states): 57 s on 16 vCPUs (Intel Xeon).", "Together these used 59 vCPU-minutes."]}}